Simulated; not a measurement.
{"formula": "N3SO2F", "space_group": "Cc", "property": "relaxed structure and formation energy", "method": {"name": "r²SCAN+rVV10", "program": "dft", "known_error": "On crystals of molecules or chains in our tests, it missed measured formation enthalpies by 0.07 eV per atom and volumes by 3% on average. Its competing phases and elements may have used any of our builds. Put on one zero, their energies agreed within 0.13 meV per atom in nine of ten, but about one magnetic run in fifty ended in another state."}, "notes": ["A learned potential took the relaxation's first steps, and DFT finished it. No distortion of lower symmetry was looked for, except any that an order of spins or orbitals brings, so the crystal may be unstable against one.", "The hull is built from a list of measured and predicted phases of these elements, in the same method. Most of those were relaxed by a learned potential and then loosely by DFT, which in a few left the potential's cell as it was.", "The cohesive energy is relative to free atoms, and not to free molecules.", "A label such as N1 counts that element's sites, in the structure's order.", "Our list of phases has no other structure of this formula, so none was compared.", "In a crystal of molecules, the gap in r²SCAN+rVV10 was typically 35 to 45% narrower than by G₀W₀ in our tests."], "structure": {"cell": {"a": 6.868, "b": 13.221, "c": 4.907, "beta": 121.28}, "sites": [["N", "4a", 0, 0.0904, 0], ["N", "4a", 0.1607, 0.1296, 0.0546], ["N", "4a", 0.3321, 0.1823, 0.131], ["S", "4a", 0.4863, 0.145, 0.9789], ["O", "4a", 0.089, 0.2667, 0.4465], ["O", "4a", 0.3727, 0.0724, 0.7324], ["F", "4a", 0.1799, 0.4124, 0.7738]], "relaxed_in": "r²SCAN+rVV10", "before_relaxation": {"source": "a measured one from the Crystallography Open Database", "space_group": "Cc", "cell": {"a": 7.002, "b": 13.512, "c": 5.017, "beta": 121.37}, "sites": [["N", "4a", 0, 0.0944, 0], ["N", "4a", 0.156, 0.1325, 0.0528], ["N", "4a", 0.3278, 0.1844, 0.1263], ["S", "4a", 0.4696, 0.1436, 0.9701], ["O", "4a", 0.0789, 0.2741, 0.4389], ["O", "4a", 0.3472, 0.0753, 0.7263], ["F", "4a", 0.1535, 0.4162, 0.749]]}}, "values": {"formation_energy_eV_per_atom": -0.502, "energy_above_hull_meV_per_atom": 343, "cohesive_energy_eV_per_atom": 3.94, "band_gap_eV": 4.89, "gap_is_direct": false, "least_direct_gap_eV": 4.95, "density_g_per_cm3": 2.18, "volume_Å3_per_atom": 13.6, "magnetic_order": "none", "dimensions_of_bonding": 0, "is_polar": true, "nearest_neighbours_Å": {"N–N": 1.12, "S–O": 1.42, "S–F": 1.56}, "neighbours": {"N1": "1 N at 1.12 Å", "N2": "2 N at 1.12 and 1.25 Å (172° apart)", "N3": "1 N at 1.25 Å and 1 S at 1.66 Å (N–N–S 115°)", "S": "2 O at 1.42 Å (123° apart), 1 F at 1.56 Å and 1 N at 1.66 Å", "O1 and O2": "1 S at 1.42 Å", "F": "1 S at 1.56 Å"}, "lowest_mixture_of_other_formulas": [{"formula": "N2", "space_group": "P4_2/mnm", "share_of_atoms": 0.429, "formation_energy_eV_per_atom": -0.047, "structure_is_from": "the Materials Project"}, {"formula": "SO2F2", "space_group": "P4_12_12", "share_of_atoms": 0.357, "formation_energy_eV_per_atom": -1.669, "structure_is_from": "the Materials Project"}, {"formula": "SO2", "space_group": "Aea2", "share_of_atoms": 0.214, "formation_energy_eV_per_atom": -1.067, "structure_is_from": "the Materials Project"}], "energy_above_that_mixture_meV_per_atom": 343}, "measured": ["Measured at 150 K: a = 7.002 Å, b = 13.512 Å, c = 5.017 Å and β = 121.37° (Zeng et al., The journal of physical chemistry. A, 2010; COD 1502703). The relaxed volume is 6.0% smaller. In the measured cell, the relaxed fractional coordinates put every atom within 0.11 Å of its measured place."], "notes_on_the_results": {"notes": ["Its volume ends 6% smaller than in the measured structure from which it began. The calculation leaves out thermal and zero-point expansion.", "The strongest bonds, judged by their lengths, form separate N₃SO₂F groups, and the shortest contact between those is N–O at 2.87 Å.", "The formation energy is relative to N₂ molecules, orthorhombic S₈, O₂ molecules and F₂ molecules.", "No moments survive from a start with parallel spins.", "The band gap is indirect, from Γ to a point near k = (0.36, 1, −0.15). The least direct gap lies at the zone-boundary point k = (0, 1, 0). Here k is in the reciprocal axes of the conventional cell."]}, "run_times": {"relaxation_and_ground_state": ["r²SCAN+rVV10 single point (14 atoms, 48 k-points, spin-polarised): 17 s on 4 vCPUs (Intel Xeon 6975P-C).", "r²SCAN+rVV10 relaxation, 3 runs (14 atoms): from 16 s (216 k-points, 2 steps) to 38 s (48 k-points, 13 steps) on 4 vCPUs, summing to 77 s.", "r²SCAN+rVV10 single point with band energies, 3 runs (14 atoms, 48 k-points): from 11 s (bands at 30 k-points) to 17 s (bands at 112 k-points) on 4 vCPUs, summing to 40 s.", "Together these used 8.9 vCPU-minutes."]}}